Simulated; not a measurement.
{"film": "amorphous In–Ga–Zn oxide (In:Ga:Zn = 2:1:1)", "defect": "one added H", "method": "Plane-wave PAW DFT in VASP 6.6.1, with the potentials In_d, Ga_d_GW, Zn, O and H, at 450 eV, in a periodic amorphous cell of about 72 metal atoms, made self-consistent at the one k-point (¼, ¼, ¼). Each run begins with a rough one in PBEsol, which in a charged cell gives a BRMIX warning, as it starts from neutral atoms. Every run is a single point at a structure that r²SCAN relaxed in our DFT code, in a cell that a learned potential had quenched. A defect's structure is a minimum from a search about one site. It needn't be the lowest there, nor its charge the stable one. The cell has one defect for about 100 O, and a uniform background cancels any charge. Its O are matched to the perfect film's by the least movement, which also names any vacant site, and a distance from the defect is from the nearest of that site and its H. r²SCAN and LAK are meta-GGAs, and HSE06 is a screened hybrid. A quadrupole coupling, as NMR sees it, is C_Q = eQV_zz/h, where V_zz is the largest principal value in size of the electric field gradient at the nucleus, with the atoms at rest and no spin. η is that tensor's asymmetry, from 0 to 1, and near 1 the sign of C_Q means little. Q is 2.85783 for ²H, −25.58 for ¹⁷O, 772 for ¹¹⁵In, 107 for ⁷¹Ga and 122 for ⁶⁷Zn, in mb (Pyykkö, Mol. Phys. 116, 1328, 2018), the last good to 8%. The cores are frozen, so their polarisation is left out. The atoms described are any H, any hydroxyl's O, the nearest metal to any H on metal and, where electrons are trapped, the nearby metal or pair of metals whose spheres gain most s electrons in r²SCAN. Beside an H, those must also match the metals that hold the electrons in our DFT code. If that leaves no O or no metal, the most changed one is added, which is that within 4 Å whose 1s level the defect moves most, up or down. In, Ga and Zn count as bonded to O within 2.65, 2.35 and 2.5 Å, and to H within 2.45, 2.2 and 2.25, and H to O within 1.3.", "film's_making": "The film is modelled by 8 cubic, periodic and stoichiometric cells of 171 atoms, with no surface and no hydrogen of their own. A learned potential cooled each from a melt, at 10 K/ps from 1,900 to 700 K, at no pressure. r²SCAN relaxed the cells to zero pressure, though a cube keeps a shear stress of about 1 GPa, and aged them: it put a vacancy (neutral, and +2) or a proton at each O, or a hydride beside each metal atom, relaxed, undid that and relaxed again, and kept any form that was over 0.04 eV lower with no O–O or metal–metal bond. A wider search can still find lower ones. A sputtered or ALD film isn't made so, and its structure may differ.", "known_errors": "Against PySCF's r²SCAN with all electrons in 11 small molecules, the gradients at In, Ga and Zn were on average 10 to 12% too small with the usual potentials, and 2 to 4% with semicore ones, which free the next s and p shells. With either they were about 4% too small at O, and 3% too large at H. In four cells of amorphous InGaZnO₄, semicore potentials raised In's by 10%, Ga's by 9% and Zn's by 4%. No value here is corrected for that. In five defects' cells with the usual potentials, a cutoff of 600 eV or four k-points moved an element's in r²SCAN by under 1% on average. No larger cell was tried, and no second code has repeated a film.", "lab_check": "Against seven measured couplings of Zn, Ga and O in crystalline oxides and hydroxides, r²SCAN's median miss was 20%, which misses our bar of 15%, LAK's 20% and HSE06's 18%. r²SCAN's were 20 to 26% too small at three Ga, 43% at the one Zn, and up to 17% too large at three O. With semicore potentials, which we tried afterwards, its median miss was 18%. We found none at In or H, or in a film.", "series": "Quadrupole couplings: added H atoms in amorphous In–Ga–Zn oxide (In:Ga:Zn = 2:1:1)", "cell": {"name": "cell 8, site 147", "atoms_with_no_defect": "In36 Ga18 Zn18 O99", "side_Å": 12.94, "film's_density_g/cm³": 6.1}, "charge": "−1", "hydrogen_is": "a hydroxyl", "atoms_within_4_Å_of_the_defect_or_described_below,_by_their_numbers_in_this_cell,_xyz_in_Å": "H 171: 0.00 0.00 0.00; O 169: -0.83 0.50 -0.15; O 159: 1.75 0.47 -0.59; O 91: -0.30 -0.49 2.22; In 32: 0.25 1.52 -1.86; Ga 47: -1.80 0.44 1.74; In 34: -2.50 -0.25 -1.28; In 4: 1.65 -2.18 0.79; In 18: 2.27 2.13 0.71; O 127: -1.20 0.45 -2.95; O 85: -0.02 -3.23 0.02; O 105: 0.75 3.15 -0.50; O 101: -3.29 0.37 0.57; In 28: 1.40 0.77 2.98; O 134: -0.21 -2.23 -2.57; O 77: 2.45 -2.09 -1.27; O 147: -1.64 2.27 2.10; O 165: 2.68 -0.94 2.14; In 29: 3.21 -0.12 -1.96; In 14: -1.10 3.60 0.52; O 156: -2.45 2.83 -0.88; O 154: -2.76 -2.26 -1.54; Ga 52: -1.22 -3.48 -1.45; Ga 51: -0.37 -1.83 3.50", "about_this_form": ["In r²SCAN this form's highest filled level lies over the conduction edge or within 0.3 eV of it, so in a larger cell the band may take its electrons.", "Its H is bonded as at charge +1, and metals nearby trap the two further electrons. Except in Ga-rich films with no In, such forms nearly always lie over their site's form at +1 in HSE06, even with the Fermi level at the conduction edge.", "The film doesn't go back once this defect is undone, so its changes include a lasting rearrangement."], "nuclei": [{"nucleus": "²H of atom 171", "is": "a hydroxyl's H", "neighbours_(and_how_many_O_each_metal_has)": "nearest O at 0.975 and 1.91 Å; its O has Ga at 2.12 Å (5 O), In at 2.15 Å (5 O), In at 2.27 Å (6 O)", "C_Q_MHz": {"r²SCAN": 0.265, "LAK": 0.264, "HSE06": 0.267}, "η": {"r²SCAN": 0.03, "LAK": 0.04, "HSE06": 0.03}}, {"nucleus": "¹⁷O of atom 169", "is": "a hydroxyl's O", "neighbours_(and_how_many_O_each_metal_has)": "Ga at 2.12 Å (5 O), In at 2.15 Å (5 O), In at 2.27 Å (6 O); H at 0.975 Å", "from_the_defect_Å": 0.97, "in_the_perfect_film": "Ga at 1.98 Å (5 O), In at 2.11 Å (5 O), In at 2.20 Å (6 O), In at 2.32 Å (6 O)", "moved_from_there_Å": 0.45, "in_the_perfect_film_in_r²SCAN": {"C_Q_MHz": 2.0, "η": 0.78}, "C_Q_MHz": {"r²SCAN": -5.06, "LAK": -5.3, "HSE06": -5.07}, "η": {"r²SCAN": 0.24, "LAK": 0.18, "HSE06": 0.26}}, {"nucleus": "¹¹⁵In of atom 28", "is": "a metal with a share of the trapped electrons", "neighbours": "O at 2.20, 2.20, 2.25, 2.29 and 2.37 Å; nearest metal In at 2.78 Å", "from_the_defect_Å": 3.38, "in_the_perfect_film": "O at 2.05, 2.06, 2.09, 2.23, 2.39 and 2.53 Å; nearest metal Zn at 3.12 Å", "moved_from_there_Å": 0.59, "s_electrons_gained_in_r²SCAN": 0.11, "in_the_perfect_film_in_r²SCAN": {"C_Q_MHz": 360, "η": 0.73}, "C_Q_MHz": {"r²SCAN": -306, "LAK": -324, "HSE06": -331}, "η": {"r²SCAN": 0.55, "LAK": 0.52, "HSE06": 0.53}}, {"nucleus": "¹¹⁵In of atom 18", "is": "a metal with a share of the trapped electrons", "neighbours": "O at 2.17, 2.20, 2.22, 2.24 and 2.32 Å; nearest metal In at 2.78 Å", "from_the_defect_Å": 3.2, "in_the_perfect_film": "O at 2.07, 2.12, 2.14, 2.17, 2.23 and 2.23 Å; nearest metal Zn at 3.03 Å", "moved_from_there_Å": 0.19, "s_electrons_gained_in_r²SCAN": 0.1, "in_the_perfect_film_in_r²SCAN": {"C_Q_MHz": 132, "η": 0.9}, "C_Q_MHz": {"r²SCAN": 175, "LAK": 183, "HSE06": 190}, "η": {"r²SCAN": 0.86, "LAK": 0.99, "HSE06": 0.91}}], "other_atoms_within_4_Å": {"columns": "the atom (and its neighbours), its distance from the defect in Å, C_Q in MHz in the perfect film in r²SCAN, the same here in r²SCAN, LAK and HSE06, and η here in r²SCAN", "rows": ["O 159 (In3, was In4) 1.91 1.29 2.18 2.02 2.25 0.16", "O 91 (InGa2, was In2Ga2) 2.29 -3.05 -3.46 -3.31 -3.65 0.91", "In 32 (6 O) 2.42 203 174 172 183 0.62", "Ga 47 (5 O) 2.54 -16.5 -22.0 -22.2 -23.0 0.44", "In 34 (5 O) 2.82 185 82 80 86 0.80", "In 4 (5 O, was 6 O) 2.85 -168 -266 -265 -285 0.87", "O 127 (In3Ga, was In3GaZn) 3.21 1.57 2.44 2.32 2.53 0.50", "O 85 (InGaZn) 3.23 5.00 -5.27 -4.96 -5.55 0.83", "O 105 (In4) 3.28 2.85 -2.93 -2.82 -3.12 0.47", "O 101 (In3Ga) 3.36 2.65 2.10 1.93 2.25 0.56", "O 134 (InGa2) 3.41 4.77 4.92 4.61 5.11 0.94", "O 77 (In4) 3.46 2.18 2.48 2.38 2.55 0.67", "O 147 (InGa2Zn) 3.50 2.64 2.31 2.15 2.48 0.73", "O 165 (In3Zn, was In3) 3.55 5.38 3.76 3.60 4.04 0.80", "In 29 (6 O) 3.76 -140 -200 -199 -212 0.25", "In 14 (5 O, was 6 O) 3.80 233 236 233 244 0.46", "O 156 (In3) 3.84 -3.00 3.73 3.42 3.95 0.79", "O 154 (In3Ga) 3.88 1.91 2.22 2.03 -2.35 0.98", "Ga 52 (5 O) 3.96 16.7 15.9 15.9 16.2 0.76", "Ga 51 (5 O, was 4 O) 3.97 -17.5 -13.2 -13.5 -13.7 0.73"]}, "run_times": ["r²SCAN ground state, with core levels and field gradients, in VASP, 2 runs (171 to 172 atoms): 723 to 1,074 s each on 16 vCPUs (Intel Xeon).", "LAK ground state, with core levels and field gradients, in VASP (172 atoms): 733 s on 16 vCPUs (AMD EPYC).", "HSE06 ground state, with core levels and field gradients, in VASP (172 atoms): 4,290 s on 16 vCPUs (AMD EPYC)."]}